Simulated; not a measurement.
{"formula": "Ra2ScWO6", "space_group": "R-3m", "property": "refractive index and optical absorption", "method": {"name": "r²SCAN+U by independent particles, moved to HSE06's gap, without excitons, local fields, phonons or spin–orbit coupling", "program": "dft", "known_error": "We have no test on magnets, and in our tests on 54 other crystals with direct gaps over 1.2 eV, it missed the refractive index measured below the gap by 3% on average."}, "notes": ["In a magnet one shift for all transitions is crude, and those within an ion's own shell, which colour many such crystals, are missing. If p, d or f levels of W form a band edge, spin–orbit coupling mixes them, which can brighten a weak or forbidden transition, though not one that parity forbids.", "Spin–orbit coupling, which is left out, may change the gap and this spectrum.", "The onsets share the error of HSE06's gap. In our one test on a magnet of a 4d or 5d metal HSE06's gap was about 2 eV wider than the measured one, and in 44 magnetic insulators of 3d metals it missed by 0.7 eV on average.", "The remaining notes are on the crystal's structure and ground state.", "Nearly all the compounds of Ra from which the hull is built are copies of like elements' compounds, so a missing competing phase is likelier than usual.", "The gap in r²SCAN+U may be too narrow, but a U on Mo or W can also open a gap in a crystal that is really a metal.", "The magnetic orders were compared without spin–orbit coupling, which is strong on W, and can change which is lowest.", "r²SCAN+U can choose the wrong magnetic order, or give one to a crystal that really has none.", "A U can give moments to a compound with one d electron that really has none, as it does the metal SrVO₃, and VO₂, whose ions really pair.", "With a U, an order of the d orbitals can distort a crystal far more than it really does."], "caution": "Some of these results are doubtful; see the notes after them.", "values": {"refractive_index_at_long_wavelengths": 2.43, "electronic_permittivity": 5.89, "refractive_index_at_589_nm": 2.08, "refractive_index_at_589_nm_by_polarisation": {"across c": 2.08, "along c": 2.09}, "birefringence_at_long_wavelengths": 0.112, "birefringence_at_589_nm": 0.171, "abbe_number": null, "onset_of_direct_absorption_at_1_per_μm_eV": 1.19, "onset_above_band_gap_eV": 0.48, "onset_of_direct_absorption_at_10_per_μm_eV": 1.31, "direct_absorption_at_589_nm_per_μm": 1.7, "efficiency_of_an_ideal_solar_cell_0.5_μm_thick_by_direct_absorption_percent": 14.6}, "structure": {"cell": {"a": 5.902, "c": 14.219}, "sites": [["Ra", "6c", 0, 0, 0.2513], ["Sc", "3a", 0, 0, 0], ["W", "3b", 0, 0, 0.5], ["O", "18h", 0.1618, 0.8382, 0.579]], "relaxed_in": "r²SCAN+U (U = 3 eV on W)", "starting_structure": "a guess, made by putting other elements into another crystal's structure, with its cell estimated from like compounds, by learned potentials and a fit to DFT's volumes"}, "ground_state": {"method": "r²SCAN+U", "program": "dft", "energy_above_hull_meV_per_atom": 0, "magnetic_order": "antiferromagnetic"}, "notes_on_the_results": {"notes": ["Every transition is moved down by 0.06 eV, which makes the least direct gap 1.19 eV, as in HSE06. The band gap in HSE06 is 0.71 eV, and without phonons nothing is absorbed between the two.", "The transition across r²SCAN+U's least direct gap is weak: its Kane energy 2|p|²/m is 0.10 eV, as a mean over polarisations (0.03 across c and 0.25 along c). No transition at that point up to 3.0 eV higher has a mean Kane energy of 1 eV.", "The polarisations' onsets lie close together: their spread, from where one reaches 1 per μm to where all do, is 0.03 eV.", "Up to 8 eV, the mean ε₂, smoothed by 0.1 eV, has peaks of 4.0 at 1.4 eV, 1.3 at 3.3 eV, 4.8 at 4.9 eV and 4.7 at 6.1 eV.", "Light of 589 nm lies above the direct gap, so the index there is the real part of a complex one, which we haven't tested and which can change fast with the wavelength. The mean index rises by 0.2498 from 656 to 486 nm, for an Abbe number of 4.3, which doesn't count, since the crystal absorbs at or near those wavelengths.", "Sunlight (AM1.5G) offers 60.3 mA/cm² above the band gap of 0.71 eV, of which a film 500 nm thick on a mirror, with no reflection at its front, absorbs 37.9 by direct transitions. With only the radiative loss of a perfect absorber with that gap, a film's efficiency would be 14.6%. With so indirect a gap a real film also absorbs with a phonon's help, as silicon does, and could be far more efficient.", "The order of its spins splits polarisations that the given structure makes alike, so the spread of the onsets is unsure, and the birefringence may owe something to that order.", "HSE06 can hold up moments and open a false gap in a compound of a 4d or 5d metal that is really a metal, as many ruthenates and molybdates are.", "The remaining notes are on the crystal's structure and ground state.", "The crystal's relaxation began in space group Fm-3m with 10 atoms in the primitive cell, and didn't keep that symmetry.", "The lowest calculated mixture of competing phases rests on the fitted energy of W, with which that metal's compounds are usually off by 0.1 eV for each of its atoms, and seldom by over 0.3. Alloys and other metal-rich compounds of W are left out in r²SCAN+U, and one of them might lower the mixture."]}, "run_times": {"this_property": ["HSE06 single point with band energies, 2 runs (20 atoms, 24 k-points, bands at 6 k-points, spin-polarised): 86 to 89 s each on 32 vCPUs (Intel Xeon).", "PBEsol+U single point, 2 runs (20 atoms, 15 k-points, spin-polarised): 14 to 19 s each on 4 vCPUs (Intel Xeon).", "PBEsol+U search for the lowest filling of the orbitals (20 atoms, 15 k-points, spin-polarised, light settings): 2.0 min on 4 vCPUs (Intel Xeon).", "r²SCAN+U single point with independent-particle optics, 2 runs (20 atoms, 200 k-points, spin-polarised): 57 s (1 k-point for the optics, 67 empty bands) and 32 min (101 empty bands, k·p interpolation between the k-points) on 16 vCPUs (Intel Xeon).", "Together these used 10 vCPU-hours."]}}